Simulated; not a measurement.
{"formula": "C5H11NO2S", "space_group": "P2_1", "property": "Bader charges", "method": {"name": "r²SCAN+rVV10, with Bader's analysis of the density", "program": "our DFT code", "known_error": "In our tests on over 100 crystals, our DFT code's and VASP's mean charges of an element differed by 0.01 e in the median, and by about 0.3 e at most, in perchlorates, where our DFT code's match a calculation with all the electrons."}, "notes": ["Sites are numbered by element in the order of the structure's list, and are given only where an element's atoms differ by 0.05 e or more.", "A Bader charge is not an oxidation state: in a salt it's usually smaller, and in an alloy it also counts how the atoms share the space.", "Our own script averages the atoms' charges, and gives any maximum of the density on a bond between two like atoms of a non-metal or metalloid to those atoms.", "The remaining notes are on the crystal's structure and ground state.", "In a crystal of molecules, the gap in r²SCAN+rVV10 was typically 35 to 45% narrower than by G₀W₀ in our tests."], "structure": {"cell": {"a": 9.468, "b": 5.145, "c": 14.482, "beta": 101.3}, "sites": [["C", "2a", 0.0086, 0.0106, 0.4145], ["C", "2a", 0.1805, 0.9126, 0.1623], ["C", "2a", 0.1839, 0.8997, 0.8899], ["C", "2a", 0.2263, 0.8463, 0.2668], ["C", "2a", 0.2464, 0.0803, 0.3321], ["C", "2a", 0.3062, 0.0227, 0.1227], ["C", "2a", 0.3272, 0.7847, 0.8767], ["C", "2a", 0.3318, 0.7422, 0.7728], ["C", "2a", 0.3443, 1, 0.7237], ["C", "2a", 0.3886, 0.2825, 0.5716], ["H", "2a", 0.0174, 0.3261, 0.6222], ["H", "2a", 0.0244, 0.6298, 0.1253], ["H", "2a", 0.0893, 0.5956, 0.5695], ["H", "2a", 0.0855, 0.9778, 0.4801], ["H", "2a", 0.0918, 0.0518, 0.1518], ["H", "2a", 0.1122, 0.6983, 0.0391], ["H", "2a", 0.1446, 0.718, 0.2861], ["H", "2a", 0.1958, 0.5157, 0.1283], ["H", "2a", 0.2361, 0.6345, 0.7383], ["H", "2a", 0.2454, 0.113, 0.7178], ["H", "2a", 0.2763, 0.3965, 0.9027], ["H", "2a", 0.2985, 0.0191, 0.4028], ["H", "2a", 0.3147, 0.2282, 0.309], ["H", "2a", 0.2819, 0.3705, 0.5581], ["H", "2a", 0.3265, 0.7326, 0.2774], ["H", "2a", 0.3502, 0.5686, 0.9985], ["H", "2a", 0.4148, 0.9161, 0.9066], ["H", "2a", 0.4267, 0.6239, 0.7698], ["H", "2a", 0.4313, 0.2887, 0.5069], ["H", "2a", 0.4335, 0.1123, 0.7644], ["H", "2a", 0.457, 0.4662, 0.9241], ["H", "2a", 0.4603, 0.3927, 0.6257], ["O", "2a", 0.0993, 0.7553, 0.9227], ["O", "2a", 0.1588, 0.1323, 0.8643], ["O", "2a", 0.3281, 0.2624, 0.1286], ["O", "2a", 0.3835, 0.8591, 0.0898], ["N", "2a", 0.1257, 0.6716, 0.1114], ["N", "2a", 0.3536, 0.5356, 0.9289], ["S", "2a", 0.0803, 0.2439, 0.3427], ["S", "2a", 0.3817, 0.9477, 0.6069]], "relaxed_in": "r²SCAN+rVV10", "starting_structure": "a measured one from the Crystallography Open Database"}, "values": {"mean_charges_e": {"C": 0.37, "H": 0.18, "O": -1.28, "N": -1.18, "S": -0.04}, "charges_of_unlike_sites_e": {"C1": -0.14, "C2": 0.29, "C3": 1.76, "C4": 0.02, "C5": -0.09, "C6": 1.74, "C7": 0.31, "C8": 0.03, "C9": -0.08, "C10": -0.14, "H1": 0.04, "H2": 0.52, "H3": 0.05, "H4": 0.06, "H5": 0.11, "H6": 0.52, "H7": 0.04, "H8": 0.51, "H9": 0.03, "H10": 0.06, "H11": 0.52, "H12": 0.04, "H13": 0.07, "H14": 0.05, "H15": 0.02, "H16": 0.49, "H17": 0.07, "H18": 0.03, "H19": 0.07, "H20": 0.05, "H21": 0.53, "H22": 0.04}, "mean_basin_volumes_Å3": {"C": 7.8, "H": 5.2, "O": 17.1, "N": 12.9, "S": 27.2}}, "ground_state": {"method": "r²SCAN+rVV10", "program": "our DFT code", "energy_above_hull_meV_per_atom": 98, "magnetic_order": "none"}, "run_times": {"this_property": ["Our DFT code, r²SCAN+rVV10 single point with Bader charges (80 atoms, 60 k-points): 61 s on 16 vCPUs (Intel Xeon)."]}}